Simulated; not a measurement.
{"formula": "C3H7CdNO6", "space_group": "Pna2_1", "property": "effective masses", "method": {"name": "r²SCAN+rVV10 without spin–orbit coupling or phonons, as the bare bands' conductivity masses, averaged over each edge's carriers at 300 K", "program": "The DFT code and BoltzTraP2 26.3.1"}, "notes": ["A carrier's mass is the harmonic mean over directions.", "The distance to the next band is the least at one k-point, among the states within 0.1 eV of the edge.", "A density-of-states mass gives the effective density of states at 300 K, and can lie under the conductivity mass where a band isn't parabolic.", "Coordinates of k are in the reciprocal axes of the conventional cell.", "The remaining notes are on the crystal's structure and ground state.", "The gap in r²SCAN+rVV10 is typically 20 to 30% too narrow, by our tests."], "caution": "Some of these results are doubtful; see the notes after them.", "structure": {"cell": {"a": 6.931, "b": 9.485, "c": 10.569}, "sites": [["N", "4a", 0.1643, 0.1353, -0.0029], ["H", "4a", 0.0635, 0.2342, 0.3648], ["H", "4a", 0.0225, 0.1092, 0.0177], ["H", "4a", 0.174, 0.1747, 0.9068], ["H", "4a", 0.1269, 0.7655, 0.0703], ["H", "4a", 0.2185, 0.2046, 0.0623], ["H", "4a", 0.2448, 0.0444, 0.0036], ["H", "4a", 0.1974, 0.9753, 0.3414], ["Cd", "4a", 0.0998, 0.4934, 0.2076], ["C", "4a", 0.0538, 0.7936, 0.7982], ["C", "4a", 0.2051, 0.4676, 0.9236], ["C", "4a", 0.2392, 0.7905, 0.1414], ["O", "4a", 0.0273, 0.4672, 0.9061], ["O", "4a", 0.0803, 0.7122, 0.7052], ["O", "4a", 0.1486, 0.9022, 0.8231], ["O", "4a", 0.17, 0.4031, 0.6237], ["O", "4a", 0.2368, 0.2048, 0.7307], ["O", "4a", 0.2151, 0.9582, 0.5312]], "relaxed_in": "r²SCAN+rVV10", "starting_structure": "a measured one from the Crystallography Open Database"}, "values": {"electron_mass_mₑ": 16, "electron_masses_by_direction_mₑ": {"along b": 14, "along c": 14, "along a": 25}, "electron_density_of_states_mass_mₑ": 13, "effective_density_of_conduction_states_at_300_K_per_cm3": 1.1e+21, "conduction_bottom_at": "near k = (0, 0.18, 0)", "distance_to_the_next_conduction_band_eV": 0.0, "hole_mass_mₑ": 31, "hole_masses_by_direction_mₑ": {"along a": 26, "along c": 32, "along b": 36}, "hole_density_of_states_mass_mₑ": 19, "effective_density_of_valence_states_at_300_K_per_cm3": 2.1e+21, "valence_top_at": "near k = (0, 0.18, 0)", "distance_to_the_next_valence_band_eV": 0.0}, "ground_state": {"method": "r²SCAN+rVV10", "program": "dft", "energy_above_hull_meV_per_atom": 101, "magnetic_order": "none"}, "notes_on_the_results": {"on_the_method": {"known_error": "We have no test on bands as narrow as its electrons' and holes', whose masses depend strongly on the functional, and whose real carriers often hop as small polarons."}}, "run_times": {"this_property": ["r²SCAN+rVV10 single point with band energies, 6 runs (72 atoms, 16 k-points): from 12 s (bands at 1 k-point) to 5.0 min (bands at 320 k-points) on 16 vCPUs (AMD EPYC), summing to 12 min.", "BoltzTraP2, band interpolation and Boltzmann transport (72 atoms, 16 bands, 177 irreducible k-points): 4 s on 4 vCPUs (AMD EPYC).", "Together these used 3.1 vCPU-hours."]}}